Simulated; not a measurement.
{"formula": "FeS2", "space_group": "Pa-3", "property": "band gap under pressure", "method": {"name": "r²SCAN, from cells of slightly less and more volume with the shape and atoms relaxed, at 0 K", "program": "dft", "known_error": "In our tests of r²SCAN on nine mostly stiff crystals without moments, the gap's dE/d ln V was on average 1.0 eV from the measured one and its dE/dP 7 meV per GPa, though a soft crystal's error per GPa can be many times that."}, "notes": ["The remaining notes are on the crystal's structure and ground state.", "A real form can lie above another if it is made at high pressure or temperature. DFT can also misrank two forms, as r²SCAN puts rutile above anatase, and hcp Co above bcc."], "values": {"gap_slope_with_pressure_meV_per_GPa": -13.0, "gap_slope_with_log_volume_eV": 2.02, "least_direct_gap_slope_with_log_volume_eV": 1.81, "hydrostatic_bulk_modulus_GPa": 155}, "measured": ["The measured bulk modulus is 141.2 GPa, by x-ray diffraction under pressure (Thompson et al., American Mineralogist, 2016).", "A bulk modulus that is fitted to volumes under pressure depends on how fast the fit lets it rise with pressure, and can be off by several per cent. At room temperature it also tends to lie below its value at 0 K.", "Measured: bulk modulus 142.7 GPa (295 K, Voigt-Reuss-Hill average of measured elastic constants).", "Measured: bulk modulus 139.5 GPa (pyrite, 298 K).", "Measured: bulk modulus 147.4 GPa (pyrite).", "Measured: pressure slope of the gap -11.3 meV/GPa (pyrite, linear decrease up to 28 GPa)."], "structure": {"cell": {"a": 5.403}, "sites": [["Fe", "4a", 0, 0, 0], ["S", "8c", 0.385, 0.385, 0.385]], "relaxed_in": "r²SCAN", "starting_structure": "a measured one from the Crystallography Open Database"}, "ground_state": {"method": "r²SCAN", "program": "dft", "energy_above_hull_meV_per_atom": 11, "band_gap_eV": 0.91, "magnetic_order": "none"}, "notes_on_the_results": {"notes": ["With 2% less and more volume (steps of 0.02 in ln V), and the shape and atoms relaxed, the pressure changes by +3.26 and −2.96 GPa, which is a bulk modulus of 155 GPa.", "The r²SCAN gap changes by −40 meV when squeezed and by +40 meV when stretched, so dE/d ln V is 2.02 eV and dE/dP is −13.0 meV per GPa.", "The least direct gap changes by −36 meV when squeezed and by +37 meV when stretched, so its dE/d ln V is 1.81 eV and its dE/dP is −11.7 meV per GPa.", "The remaining notes are on the crystal's structure and ground state.", "The crystal lies 11 meV per atom above another structure of this formula, a measured one (COD 9013067) in space group Pnnm.", "At its size, the gap in r²SCAN is typically 20 to 40% too narrow, by our tests, and can be under half the real one."]}, "run_times": {"this_property": ["r²SCAN relaxation in a fixed cell, 3 runs (12 atoms, 250 k-points): from 9 s (1 step) to 15 s (3 steps) on 4 vCPUs (AMD EPYC), summing to 38 s.", "r²SCAN single point with band energies, 3 runs (12 atoms, 128 k-points): from 7 s (bands at 17 k-points) to 9 s (bands at 24 k-points) on 4 vCPUs (AMD EPYC), summing to 24 s.", "Together these used 4.1 vCPU-minutes."]}}